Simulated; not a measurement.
{"formula": "Ba2LaF6", "space_group": "Immm", "property": "a calculation that gave no result", "of": {"calculation": "a fit to the energies of spin orders", "settings": {"transition": "Curie"}}, "method": {"name": "a fit to the energies of spin orders, for the crystal as relaxed in r²SCAN", "program": "The DFT code for the ground state"}, "notes": ["The remaining notes are on the crystal's structure and ground state.", "r²SCAN can choose the wrong magnetic order, or give one to a crystal that really has none."], "caution": "The crystal's structure or ground state is in some doubt; see the notes after the results.", "structure": {"cell": {"a": 4.219, "b": 6.286, "c": 12.731}, "sites": [["Ba", "4i", 0, 0, 0.3445], ["La", "2a", 0, 0, 0], ["F", "4h", 0, 0.2972, 0.5], ["F", "8l", 0, 0.219, 0.1639]], "relaxed_in": "r²SCAN", "starting_structure": "a calculated one from the Alexandria database"}, "ground_state": {"method": "r²SCAN", "program": "dft", "energy_above_hull_meV_per_atom": 73, "magnetic_order": "ferromagnetic", "kind_of_order_is_decided_in_this_method": false}, "notes_on_the_results": {"notes": ["The calculation in r²SCAN gave no ordering temperature. The couplings were to be fitted to the energies of collinear orders. 16 runs were made, in cells of up to 36 atoms, of which 3 are left out, for moments that changed their sizes or directions. The k-meshes have 30 to 63 points. That leaves too few to fix the couplings, so there are no values. Spins that turn over or change size with their order don't follow a Heisenberg model.", "The remaining notes are on the crystal's structure and ground state.", "The magnetic order is undecided, since a rougher run with opposed spins, which are slight within the atomic spheres, ended near or below parallel spins and wasn't followed up.", "In r²SCAN, a gap as narrow as this crystal's is often half the real one, or less."]}, "run_times": {"this_calculation": ["r²SCAN single point, 18 runs (spin-polarised): from 8 s (18 atoms, 60 k-points) to 34 s (36 atoms, 30 k-points) on 16 vCPUs (AMD EPYC), summing to 4.9 min.", "r²SCAN single point, 2 runs (18 atoms, 60 k-points, spin-polarised): 14 to 22 s each on 4 vCPUs (AMD EPYC).", "Together these used 81 vCPU-minutes."]}}